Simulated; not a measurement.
{"formula": "ScPd", "space_group": "Pnma", "property": "Bader charges", "method": {"name": "r²SCAN, with Bader's analysis of the density", "program": "our DFT code", "known_error": "In our tests on over 100 crystals, our DFT code's and VASP's mean charges of an element differed by 0.01 e in the median, and by about 0.3 e at most, in perchlorates, where our DFT code's match a calculation with all the electrons."}, "notes": ["A Bader charge is not an oxidation state: in a salt it's usually smaller, and in an alloy it also counts how the atoms share the space.", "Our own script averages the atoms' charges, and gives any maximum of the density on a bond between two like atoms of a non-metal or metalloid to those atoms.", "Electrons between the atoms, as in an electride, count as an atom's unless the density has a maximum there."], "values": {"mean_charges_e": {"Sc": 1.57, "Pd": -1.57}, "mean_basin_volumes_Å3": {"Sc": 11.4, "Pd": 25.6}}, "structure": {"cell": {"a": 6.264, "b": 4.525, "c": 5.219}, "sites": [["Sc", "4c", 0.1819, 0.25, 0.1482], ["Pd", "4c", 0.0414, 0.25, 0.6617]], "relaxed_in": "r²SCAN", "starting_structure": "a calculated one from the Alexandria database"}, "ground_state": {"method": "r²SCAN", "program": "our DFT code", "energy_above_hull_meV_per_atom": 22, "magnetic_order": "none"}, "notes_on_the_results": {"notes": ["The remaining notes are on the crystal's structure and ground state.", "The crystal lies 22 meV per atom above another structure of this formula, a measured one (COD 1523179) in space group Pm-3m."]}, "run_times": {"this_property": ["Our DFT code, r²SCAN single point with Bader charges (8 atoms, 588 k-points): 25 s on 4 vCPUs (AMD EPYC)."]}}